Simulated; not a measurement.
{"formula": "SrMnIrP2", "space_group": "I-4m2", "property": "magnetic ground state among collinear orders", "method": {"name": "r²SCAN", "program": "dft", "known_error": "On metals of V to Ni other than oxides and halides in our tests, it told rightly whether a magnet has a net moment or is an antiferromagnet in 82 of 96, made strong magnets' net moments 14% too large on average, and gave moments to 13 of 22 that have no magnetic order. Its competing phases and elements may have used any of our builds. Put on one zero, their energies agreed within 0.13 meV per atom in nine of ten, but about one magnetic run in fifty ended in another state."}, "notes": ["The moments are spins alone, and a site's is that within a sphere whose radius is about 0.4 of its atom's shortest bond.", "The values with spin–orbit coupling rest on a further run, with no atom moved and the spins started along c. All the others leave it out.", "Plain r²SCAN's moments in the antiferromagnetic metals that we tested were about right where the measured ones are large, but 1 to 2 μB too high where those are about 2 μB or less. Plain r²SCAN also gives moments, small or large, to many metals that have no magnetic order."], "caution": "Some of these results are doubtful; see the notes after them.", "values": {"magnetic_order": "antiferromagnetic", "kind_of_order_is_decided_in_this_method": true, "net_moment_μB_per_formula_unit": 0.0, "site_moments_μB": {"Mn": [2.99, -2.99]}, "with_spin_orbit": {"sizes_of_spin_moments_μB": {"Mn": 2.99}}, "without_it_on_the_same_k_points": {"sizes_of_spin_moments_μB": {"Mn": 3.0}}, "list_of_orders": [{"order": "the ground state's order (spins opposed in all of the Mn–Mn pairs at 3.95 Å and half at 6.57 Å)", "energy_meV_per_magnetic_atom": -155}, {"order": "spins opposed in half of the Mn–Mn pairs at 3.95 Å and half at 6.57 Å", "energy_meV_per_magnetic_atom": -128}, {"order": "parallel spins", "energy_meV_per_magnetic_atom": 0}, {"order": "spins opposed in none of the Mn–Mn pairs at 3.95 Å and all at 6.57 Å", "energy_meV_per_magnetic_atom": 19.2}]}, "structure": {"cell": {"a": 3.953, "c": 11.882}, "sites": [["Sr", "2a", 0, 0, 0], ["Mn", "2c", 0, 0.5, 0.25], ["Ir", "2d", 0, 0.5, 0.75], ["P", "4e", 0, 0, 0.3571]], "relaxed_in": "r²SCAN", "starting_structure": "a calculated one from the Alexandria database"}, "ground_state": {"method": "r²SCAN", "program": "dft", "energy_above_hull_meV_per_atom": 98}, "notes_on_the_results": {"notes": ["By their coarse meshes of k-points, the list's energies can be several meV off.", "Spins are opposed in all of the Mn–Mn pairs at 3.95 Å and in none at 5.59 Å. The spins form alternating (110) layers, 2.8 Å apart.", "This is the lowest state found from ten collinear starts. The list's distances and energies, per Mn, are from rougher runs with fewer k-points, on one structure close to the final one. With the two compared states relaxed and with the full k-points, this state lies 125 meV per Mn below parallel spins."]}}